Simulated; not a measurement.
{"fragment": "SiH2Cl2", "formula": "SiH2Cl2", "covered_by": "CH2CHCH2*, 3 in the cell, or 2.9 a nm²", "face": "δ-Ni₂Si(100)", "about": "Part of a network of reactions for the thermal atomic layer deposition of Ni2Si on itself. The slab was cut from the crystal at rev-vdW-DF2's lattice (a = 5.016, b = 3.715, c = 7.040 Å), and is 6.9 Å thick, with its lowest 44% of atoms held and Ni outermost. In rev-vdW-DF2 it had the lowest surface energy, by only 1 to 3%, of 57 endings of 9 low-index faces that aren't polar, each in its smallest cell, at chemical potentials midway between those of the film's equilibria with its two neighbouring solids. In rev-vdW-DF2's tests of this slab with Cl, CO and an adatom, a finer k-mesh than the energies' moved an energy of adsorption by up to 0.007 eV (0.5%), a wider cell (where the site was the same) by 0.009 eV (0.7%), and more held layers by 0.07 eV (5.0%), where the percentages are of those energies' mean size. The film is taken to be this form of the crystal, though it may grow in another, or be amorphous.", "method": "Plane-wave PAW DFT in our DFT code. rev-vdW-DF2 made the structures and vibrations, from starts that learned potentials proposed, and r²SCAN+rVV10, optB88-vdW and RPBE are single points on those structures. optB88-vdW is close kin to rev-vdW-DF2, so their agreement shows little. RPBE has no dispersion, so it binds large fragments too weakly, to the slab and to each other. A star marks what is adsorbed. Energies are electronic, with no zero-point energy unless they say so. PET-MAD ran with D3 dispersion. The slab is Ni48Si24, with its lowest 32 atoms held, in a cell of 1.05 nm² by 25 Å, with a dipole correction. Its k-mesh is 2×2 shifted for structures and 3×3 for energies, which are extrapolated from a Gaussian smearing of 0.2 eV. Each energy had a search for lower electronic states. rev-vdW-DF2's also tested for a magnet, and the other methods have spin only where it found one. In a bond or a structure the slab's atoms are marked (s) and the layer's (l), and z is from the slab's highest atom under the layer alone. Atoms count as bonded within 1.22 times the sum of their covalent radii plus 0.1 Å, and hollows of different stacking aren't told apart. Wavenumbers are with the slab held still, so by the reduced mass the stretch of a bond to one of its atoms is too low, by up to about half where that atom is much the lighter. The layer is held still too, so the stretch of a heavy atom's bond to one of its light atoms can be several times too low. The layer's copies are spectators, and whatever the equation names is added to them. Every structure has that same count, which stay whole on the slab but are arranged anew, and its energy is taken against the layer alone, as its own search arranged it, which needn't be the lowest way. What is added can squeeze the spectators into the rest of a small cell, which can cost more than on a wide face at this coverage. Only a metal atom that is added, bare or in a complex, may bond to spectators, and not if one of its ligands is their like. Any other bond to one counts as another species, and so as another step. Whether such a layer would form, or last at a process's temperature, isn't tested here.", "the_layer_alone_in_rev-vdW-DF2": {"copies_by_their_bonds": {"C to 1 Ni (×3)": 3}}, "known_errors": ["Against 9 binding energies of H, O and small molecules on Ru, Rh and Ir, derived from measurements, the mean absolute error was 0.33 eV (29% of the mean size) in rev-vdW-DF2, 0.49 (43%) in r²SCAN+rVV10, 0.33 (29%) in optB88-vdW and 0.29 (25%) in RPBE. In rev-vdW-DF2, all of them were too strong. RPBE's error is mostly that of NH₃ and two alkanes, which it binds too weakly or not at all. In rev-vdW-DF2, 7 differences between them of over 0.2 eV (0.61 on average) were 25% off, and 100% had the right sign. So rev-vdW-DF2 missed our pass mark (0.2 eV and 25%, with differences under 50% off and 85% right in sign). Trends between faces are barely tested. No measured case had a halogen, a precursor or a large ligand, or was on Mo or a compound.", "That check is of clean faces. Among spectators only two values were checked, water's binding among O on Ru and CO's barrier to burning among O on Rh (with 0.44 of a layer, against the measured 0.5), and the mean absolute error was 0.18 eV (20% of the mean size) in rev-vdW-DF2, 0.33 (37%) in r²SCAN+rVV10, 0.18 (21%) in optB88-vdW and 0.27 (30%) in RPBE. These are too few for a pass.", "A lower arrangement may exist. A fragment that is no step's reactant has seldom had such a start.", "Of 161 random states and tops on covered faces, a search twice as long from another seed found one lower by over 0.1 eV for 29 (18%), by 1.12 eV at most, and only a higher one for 25. It found one for 1 of the 2 that had none.", "In 14 random cases with no spin in the narrower cells, VASP's r²SCAN+rVV10 gave the saddles' heights over their two ends within 0.008 eV of this program's on average (1.0% of their mean size), and 0.04 eV at worst."], "search": "The learned potential PET-MAD relaxed 56 starts, and then 32 changes to the lowest. The starts brought the free molecule down onto the layer or into a hole in it, or took its poses from the clean face, so a lower form may lie behind a barrier. Some were set aside, as it broke up (5 starts). Another learned potential relaxed the lowest again. DFT relaxed 6 of the proposed structures.", "reaction": "SiH2Cl2(g) → SiH2Cl2*", "its_energy_eV": {"covered": {"rev-vdW-DF2": -1.29, "r²SCAN+rVV10": -1.56, "optB88-vdW": -1.2, "RPBE": -0.05, "range": "1.51 eV, 147% of their mean size (0.36 eV without RPBE)", "signs": "agree"}, "clean": {"rev-vdW-DF2": -1.85, "r²SCAN+rVV10": -2.15, "optB88-vdW": -1.72, "RPBE": -1.02}}, "rise_from_the_clean_face_eV": {"rev-vdW-DF2": 0.56, "r²SCAN+rVV10": 0.59, "optB88-vdW": 0.52, "RPBE": 0.97, "range": "0.45 eV, 68% of their mean size (0.07 eV without RPBE)", "signs": "agree"}, "entrance": "PET-MAD pressed the molecule through the layer onto the slab and lifted it off in several ways, and DFT relaxed only the highest point of the lowest one or two, with the height of its centre held and springs that keep its bonds from stretching far, which can raise it. A point whose layer then moved by over 0.8 Å is passed over, so the easiest way in may be lower. It lay 4.6 Å from the slab, and at -0.26 eV against the free molecule in rev-vdW-DF2. So no clear barrier over the gas was seen, but the potential may hide one further in. The layer moved by up to 0.3 Å in that relaxation, so a point further in may lie higher.", "in_rev-vdW-DF2": {"bonded": "Si to 2 Ni; H to 1 Ni (×2)", "bonded_on_the_clean_face": "Si to 2 Ni; H to 1 Ni (×2)", "bonds_to_the_slab_Å": {"Si2–Ni(s)": [2.21, 2.27], "H3–Ni(s)": [1.56], "H4–Ni(s)": [1.57]}, "own_bonds_Å": {"Cl1–Si2": 2.09, "Si2–H3": 1.77, "Si2–H4": 1.76, "Si2–Cl5": 2.11}, "bader_charge_e": -0.22, "bader_charges_e": {"Cl1": -0.74, "Si2": 2.02, "H3": -0.37, "H4": -0.39, "Cl5": -0.75}, "work_function_eV": {"the_layer_alone": 4.24, "with_it": 4.57}, "wavenumbers_cm-1": "69 77 89 130 141 244 281 471 500 507 515 810 868 1597 1660", "to_the_nearest_spectators_Å": ["Cl5–H(l) 2.55", "Cl1–H(l) 2.62", "H4–H(l) 2.99"], "structure_Å": "Cl1 0.00 0.00 3.20; Si2 -1.18 0.75 1.64; H3 -2.27 -0.64 1.51; H4 -0.01 1.96 1.15; Cl5 -2.49 2.00 2.72; Ni(s) -0.21 1.40 -0.31; Ni(s) -1.97 -0.48 -0.01; H(l) -2.22 4.19 1.44; H(l) 2.03 -1.36 2.25; H(l) 1.96 3.84 2.37"}, "doubts": ["Some of these results are doubtful; see the notes after them."], "notes_on_the_results": {"doubts": ["On PET-MAD 42 of 112 starts of SiH2Cl2* on the clean face broke up, so it may split as it lands. Its state is only the lowest that stayed whole."]}, "run_times": ["a search for a fragment's layers with the learned potential PET-MAD (152 atoms): 7,235 s on 16 vCPUs (AMD EPYC).", "anneals by molecular dynamics, and relaxations with a learned potential, and not DFT (96 atoms): 108 s on one shared H100.", "relaxations with a learned potential, and not DFT, 2 runs (96 to 101 atoms): 2 s each on one shared H100.", "rev-vdW-DF2 relaxation of a slab in our DFT code, 11 runs (96 to 101 atoms): 107 to 615 s each on 16 vCPUs (AMD EPYC, Intel Xeon).", "rev-vdW-DF2 single point on a slab in our DFT code, with a search for lower electronic states, 6 runs (96 to 101 atoms): 31 to 431 s each on 16 vCPUs (AMD EPYC, Intel Xeon).", "a search for a fragment's poses with the learned potential PET-MAD (77 atoms): 898 s on 16 vCPUs (AMD EPYC).", "a search for a fragment's poses among spectators with the learned potential PET-MAD, 2 runs (101 atoms): 865 to 917 s each on 16 vCPUs (AMD EPYC, Intel Xeon).", "r²SCAN+rVV10 single point on a slab in our DFT code, with a search for lower electronic states, 4 runs (96 to 101 atoms): 147 to 195 s each on 16 vCPUs (AMD EPYC).", "optB88-vdW single point on a slab in our DFT code, with a search for lower electronic states, 4 runs (96 to 101 atoms): 46 to 78 s each on 16 vCPUs (AMD EPYC).", "RPBE single point on a slab in our DFT code, with a search for lower electronic states, 4 runs (96 to 101 atoms): 33 to 63 s each on 16 vCPUs (AMD EPYC).", "rev-vdW-DF2 force constants of an adsorbate by finite differences in our DFT code (101 atoms): 746 s on 16 vCPUs (Intel Xeon).", "rev-vdW-DF2 relaxation with a molecule's height held in our DFT code, with the learned potential PET-MAD choosing the steps, 2 runs (101 atoms): 134 to 143 s each on 16 vCPUs (AMD EPYC)."]}